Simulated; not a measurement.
{"formula": "EuPdCuP2", "space_group": "I-4m2", "property": "Bader charges", "method": {"name": "r²SCAN, with Bader's analysis of the density", "program": "our DFT code", "known_error": "In our tests on over 100 crystals, our DFT code's and VASP's mean charges of an element differed by 0.01 e in the median, and by about 0.3 e at most, in perchlorates, where our DFT code's match a calculation with all the electrons."}, "notes": ["A Bader charge is not an oxidation state: in a salt it's usually smaller, and in an alloy it also counts how the atoms share the space.", "Our own script averages the atoms' charges, and gives any maximum of the density on a bond between two like atoms of a non-metal or metalloid to those atoms.", "Electrons between the atoms, as in an electride, count as an atom's unless the density has a maximum there.", "The remaining notes are on the crystal's structure and ground state.", "r²SCAN puts Eu's filled 4f levels too high, which narrows the gap of a compound of divalent Eu or closes it, and its volume can be 5% too small.", "r²SCAN can choose the wrong magnetic order in a metal."], "caution": "The crystal's structure or ground state is in some doubt; see the notes after the results.", "values": {"mean_charges_e": {"Eu": 1.39, "Pd": -0.31, "Cu": 0.25, "P": -0.66}, "mean_basin_volumes_Å3": {"Eu": 17.6, "Pd": 17.1, "Cu": 12.3, "P": 17.8}}, "structure": {"cell": {"a": 4.082, "c": 9.917}, "sites": [["Eu", "2a", 0, 0, 0], ["Pd", "2c", 0, 0.5, 0.25], ["Cu", "2d", 0, 0.5, 0.75], ["P", "4e", 0, 0, 0.3856]], "relaxed_in": "r²SCAN", "starting_structure": "a calculated one from the Open Quantum Materials Database"}, "ground_state": {"method": "r²SCAN", "program": "our DFT code", "energy_above_hull_meV_per_atom": 0, "magnetic_order": "ferromagnetic", "kind_of_order_is_decided_in_this_method": false}, "notes_on_the_results": {"notes": ["The remaining notes are on the crystal's structure and ground state.", "The magnetic order is undecided, since the lowest states are too close to rank with confidence."]}, "run_times": {"this_property": ["Our DFT code, r²SCAN single point with Bader charges (5 atoms, 1,152 k-points, spin-polarised): 82 s on 4 vCPUs (Intel Xeon)."]}}